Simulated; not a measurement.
{"formula": "Rh2NbIn", "space_group": "I4/mmm", "property": "relaxed structure and formation energy", "method": {"name": "r²SCAN", "program": "dft", "known_error": "On alloys and other crystals with few anions or none in our tests, it missed measured formation enthalpies by 0.05 eV per atom and volumes by 1.5% on average. Its competing phases and elements may have used one too. Put on one zero, their energies agreed within 0.13 meV per atom in nine of ten, but about one magnetic run in fifty ended in another state."}, "notes": ["A learned potential took the relaxation's first steps, and DFT finished it. No distortion of lower symmetry was looked for, except any that an order of spins or orbitals brings, so the crystal may be unstable against one.", "The hull is built from a list of measured and predicted phases of these elements, in the same method. Most of those were relaxed by a learned potential and then loosely by DFT, which in a few left the potential's cell as it was.", "In our tests the cohesive energies of 22 transition metals missed by 0.4 eV per atom on average, and a compound carries its elements' errors in proportion.", "The states at the Fermi level are averaged over about 0.1 eV.", "Our list of phases has no other structure of this formula, so none was compared."], "values": {"formation_energy_eV_per_atom": -0.525, "energy_above_hull_meV_per_atom": 0, "cohesive_energy_eV_per_atom": 5.45, "band_gap_eV": 0.0, "states_at_fermi_level_per_eV_per_atom": 0.5, "unenhanced_sommerfeld_coefficient_mJ_per_K2_per_mol_of_atoms": 1.17, "density_g_per_cm3": 10.71, "volume_Å3_per_atom": 16.03, "magnetic_order": "none", "dimensions_of_bonding": 3, "is_polar": false, "nearest_neighbours_Å": {"Rh–In": 2.79, "Rh–Nb": 2.79}, "neighbours": {"Rh": "4 Nb at 2.79 Å, 4 In at 2.79 Å and 4 Rh at 2.94 Å [cuboctahedron]", "Nb": "8 Rh at 2.79 Å and 4 In at 2.94 Å [cuboctahedron]", "In": "8 Rh at 2.79 Å and 4 Nb at 2.94 Å [cuboctahedron]"}, "lowest_mixture_of_other_formulas": [{"formula": "NbRh4In3", "space_group": "I4/mmm", "share_of_atoms": 0.667, "formation_energy_eV_per_atom": -0.533, "structure_is_from": "Alexandria"}, {"formula": "Nb2Rh", "space_group": "P4_2/mnm", "share_of_atoms": 0.2, "formation_energy_eV_per_atom": -0.365, "structure_is_from": "Alexandria"}, {"formula": "NbRh3", "space_group": "P6_3/mmc", "share_of_atoms": 0.133, "formation_energy_eV_per_atom": -0.582, "structure_is_from": "the Materials Project"}], "energy_above_that_mixture_meV_per_atom": -19}, "structure": {"cell": {"a": 4.156, "c": 7.426}, "sites": [["Rh", "4d", 0, 0.5, 0.25], ["Nb", "2a", 0, 0, 0], ["In", "2b", 0, 0, 0.5]], "relaxed_in": "r²SCAN", "before_relaxation": {"source": "a calculated one from the Open Quantum Materials Database", "space_group": "I4/mmm", "cell": {"a": 4.186, "c": 7.476}, "sites": [["Rh", "4d", 0, 0.5, 0.25], ["Nb", "2a", 0, 0, 0], ["In", "2b", 0, 0, 0.5]]}}, "notes_on_the_results": {"notes": ["The formation energy is relative to fcc Rh, bcc Nb and tetragonal In.", "The relaxed crystal is itself among the listed phases, one from OQMD.", "No lower state came from starting with parallel or opposed spins."]}, "run_times": {"relaxation_and_ground_state": ["The learned potential PET-MAD, first guess at the structure, which DFT may not use (4 atoms): 11 s on 4 vCPUs (AMD EPYC).", "r²SCAN single point, 7 runs: from 7 s (4 atoms, 128 k-points, spin-polarised) to 16 s (8 atoms, 300 k-points, spin-polarised, light settings) on 4 vCPUs (AMD EPYC), summing to 71 s.", "r²SCAN single point (8 atoms, 300 k-points, spin-polarised, light settings): 9 s on 16 vCPUs (AMD EPYC).", "r²SCAN relaxation (4 atoms, 600 k-points, 5 steps): 13 s on 4 vCPUs (AMD EPYC).", "r²SCAN relaxation (4 atoms, 3,456 k-points, 5 steps): 9 s on 16 vCPUs (AMD EPYC).", "r²SCAN single point with band energies (4 atoms, 800 k-points, bands at 301 k-points): 14 s on 4 vCPUs (AMD EPYC).", "Together these used 12 vCPU-minutes."]}}